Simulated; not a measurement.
{"formula": "Rb2PdIBr3", "space_group": "Amm2", "property": "band gap", "method": {"name": "HSE06, without phonons or spin–orbit coupling, but for the values that name the coupling", "program": "dft", "known_error": "In our tests on nine compounds of Pd, Pt or Ir without moments, none an oxide, fluoride or chloride, HSE06 missed the measured gap by 0.3 eV on average, either way."}, "notes": ["The change that spin–orbit coupling makes to the gap is from HSE06 made self-consistent with it.", "Coordinates of k are in the reciprocal axes of the conventional cell."], "values": {"band_gap_eV": 2.16, "gap_type": "direct", "valence_top_at": "zone-boundary point k = (0, 1, 0)", "conduction_bottom_at": "zone-boundary point k = (0, 1, 0)", "least_direct_gap_eV": 2.16, "band_gap_with_spin_orbit_eV": 2.01, "gap_type_with_spin_orbit": "indirect", "least_direct_gap_with_spin_orbit_eV": 2.07}, "structure": {"cell": {"a": 4.529, "b": 11.216, "c": 10.354}, "sites": [["Rb", "4d", 0, 0.2351, 0], ["Pd", "2b", 0.5, 0, 0.2525], ["I", "2b", 0.5, 0, 0.5043], ["Br", "2b", 0.5, 0, 0.0114], ["Br", "4e", 0.5, 0.2193, 0.2517]], "relaxed_in": "r²SCAN+rVV10", "starting_structure": "a calculated one from the Open Quantum Materials Database"}, "ground_state": {"method": "r²SCAN+rVV10", "program": "dft", "energy_above_hull_meV_per_atom": 22, "band_gap_eV": 1.2, "band_gap_with_spin_orbit_eV": 1.12, "magnetic_order": "none"}, "run_times": {"this_property": ["HSE06 single point with band energies (7 atoms, 54 k-points, bands at 4 k-points): 12 s on 16 vCPUs (AMD EPYC).", "HSE06 single point (7 atoms, 16 k-points): 13 s on 16 vCPUs (Intel Xeon).", "HSE06+SOC single point (7 atoms, 16 k-points): 41 s on 16 vCPUs (AMD EPYC).", "Together these used 18 vCPU-minutes."]}}